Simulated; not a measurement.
{"formula": "BaIr4Ge6", "space_group": "I-42m", "property": "Mössbauer parameters", "of": {"nucleus": "193Ir"}, "method": {"name": "r²SCAN", "program": "dft", "known_error": "These runs use's own PAW data, which differ from the ground state's."}, "notes": ["Spin–orbit coupling is left out, which can move the gradients at and beside Ir. In our tests it moved some heavy elements' by next to nothing, and Bi's in Bi₂Se₃ by over half."], "values": {"sites": {"Ir": {"isomer_shift_mm_per_s": -0.38, "quadrupole_splitting_mm_per_s": 2.02, "Vzz_1e21_V_per_m2": 12.9, "asymmetry": 0.29, "Vzz_axis": "at right angles to c"}}}, "structure": {"cell": {"a": 6.752, "c": 8.972}, "sites": [["Ba", "2a", 0, 0, 0], ["Ir", "8i", 0.1739, 0.1739, 0.4089], ["Ge", "4c", 0, 0.5, 0], ["Ge", "8i", 0.1755, 0.1755, 0.6922]], "relaxed_in": "r²SCAN", "starting_structure": "a calculated one from the Open Quantum Materials Database"}, "ground_state": {"method": "r²SCAN", "program": "dft", "energy_above_hull_meV_per_atom": 61, "magnetic_order": "none"}, "notes_on_the_results": {"notes": ["The parameters are for atoms at rest. Velocities are for the γ ray of 73 keV. The splitting has the sign of eQVzz, for the ground level's tabulated quadrupole moment Q of +751 mb (Stone, IAEA, INDC(NDS)-0833, 2021).", "By Löwdin's projections in the DFT code, Ir's d orbitals hold 8.06 electrons, and dxy + dx²−y² − (dxz + dyz)/2 − dz² is +0.11, with z along the axis of Vzz. These counts move charge from anions to cations, so they compare only between sites with like neighbours, and to about 0.03 electron. A positive imbalance makes Vzz more positive, but uneven p orbitals, which aren't counted, often outweigh it.", "The isomer shift is against Ir metal, from the density at the nucleus by a straight line that is fitted to the measured shifts of 7 sites. So few sites make the known error itself unsure, and five of them are complex ions, which we calculated in salts of our own choice."]}, "run_times": {"this_property": ["r²SCAN single point with electric field gradients (11 atoms, 10×10×10 k-mesh): 1.9 min on 4 vCPUs (Intel Xeon).", "r²SCAN single point with electric field gradients on a coarser k-mesh as a check (11 atoms, 432 k-points): 59 s on 4 vCPUs (Intel Xeon).", "r²SCAN single point (11 atoms, 432 k-points): 57 s on 4 vCPUs (Intel Xeon).", "Together these used 15 vCPU-minutes."]}}